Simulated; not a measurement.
{"formula": "C6H18Cl2N2O2", "space_group": "P-1", "property": "relaxed structure and formation energy", "method": {"name": "r²SCAN+rVV10", "program": "dft", "known_error": "On molecular and organic crystals with hydrogen in our tests, none with a Hubbard U, it put 14 formation energies 0.1 eV per atom below their measured enthalpies, and made volumes 5% too small, on average. Its competing phases and elements may have used any of our builds. Put on one zero, their energies agreed within 0.13 meV per atom in nine of ten, but about one magnetic run in fifty ended in another state."}, "notes": ["The hull is built from a list of measured and predicted phases of these elements, in the same method. Most of those were relaxed by a learned potential and then loosely by DFT, which in a few left the potential's cell as it was.", "The formation energy leaves out zero-point energy, which matters with so much hydrogen, and in our tests those of compounds rich in N–H bonds lay 0.06 to 0.19 eV per atom below their measured enthalpies.", "The cohesive energy is relative to free atoms, and not to free molecules.", "An organic compound can lie far above the hull and still keep, since its bonds change only over high barriers.", "The groups are judged by their atoms' distances, and leave out bonds to metals.", "A label such as C1 counts that element's sites, in the structure's order.", "The formation energy is relative to graphite, H₂ molecules, O₂ molecules, N₂ molecules and Cl₂ molecules.", "In a crystal of molecules, the gap in r²SCAN+rVV10 was typically 35 to 45% narrower than by G₀W₀ in our tests."], "structure": {"cell": {"a": 7.88, "b": 8.966, "c": 8.942, "alpha": 117.4, "beta": 105.63, "gamma": 98.33}, "sites": [["C", "2i", 0.1224, 0.2587, 0.1274], ["C", "2i", 0.1738, 0.4418, 0.2915], ["C", "2i", 0.1975, 0.0761, 0.8655], ["C", "2i", 0.2383, 0.3973, 0.9795], ["C", "2i", 0.2847, 0.5743, 0.1507], ["C", "2i", 0.3129, 0.0724, 0.7535], ["H", "2i", -0.0198, 0.217, 0.0316], ["H", "2i", 0.0494, 0.036, 0.7857], ["H", "2i", 0.099, 0.358, 0.8803], ["H", "2i", 0.0764, 0.4421, 0.3579], ["H", "2i", 0.1815, 0.3936, 0.6171], ["H", "2i", 0.1414, 0.1638, 0.1697], ["H", "2i", 0.186, 0.2062, 0.4769], ["H", "2i", 0.1223, 0.8268, 0.5338], ["H", "2i", 0.2227, 0.9907, 0.9199], ["H", "2i", 0.271, 0.674, 0.1149], ["H", "2i", 0.2823, 0.1511, 0.6927], ["H", "2i", 0.3149, 0.4796, 0.3897], ["H", "2i", 0.321, 0.8138, 0.6467], ["H", "2i", 0.3384, 0.4042, 0.9177], ["H", "2i", 0.3178, 0.8932, 0.508], ["H", "2i", 0.3849, 0.2897, 0.1111], ["H", "2i", 0.4286, 0.615, 0.2455], ["H", "2i", 0.461, 0.1182, 0.8344], ["O", "2i", 0.1115, 0.2673, 0.5421], ["O", "2i", 0.1618, 0.5695, 0.2402], ["N", "2i", 0.2467, 0.2576, 0.0265], ["N", "2i", 0.2656, 0.889, 0.6002], ["Cl", "2i", 0.3057, 0.0288, 0.3314], ["Cl", "2i", 0.3347, 0.6684, 0.7937]], "relaxed_in": "r²SCAN+rVV10", "before_relaxation": {"source": "a measured one from the Crystallography Open Database", "space_group": "P-1", "cell": {"a": 7.96, "b": 9.122, "c": 9.289, "alpha": 118.58, "beta": 106.51, "gamma": 97.12}, "sites": [["C", "2i", 0.1378, 0.2518, 0.1207], ["C", "2i", 0.188, 0.4316, 0.2835], ["C", "2i", 0.204, 0.0746, 0.8578], ["C", "2i", 0.2347, 0.3929, 0.9799], ["C", "2i", 0.2838, 0.5664, 0.1506], ["C", "2i", 0.3265, 0.069, 0.7587], ["H", "2i", 0.0085, 0.2143, 0.0451], ["H", "2i", 0.0767, 0.0398, 0.7788], ["H", "2i", 0.1092, 0.3627, 0.8997], ["H", "2i", 0.1099, 0.4288, 0.3462], ["H", "2i", 0.15, 0.366, 0.602], ["H", "2i", 0.1569, 0.169, 0.1562], ["H", "2i", 0.164, 0.217, 0.493], ["H", "2i", 0.167, 0.845, 0.537], ["H", "2i", 0.2155, 0.9913, 0.8939], ["H", "2i", 0.2721, 0.6564, 0.1243], ["H", "2i", 0.3082, 0.1453, 0.7143], ["H", "2i", 0.3147, 0.4647, 0.363], ["H", "2i", 0.315, 0.823, 0.646], ["H", "2i", 0.3159, 0.4014, 0.9218], ["H", "2i", 0.346, 0.895, 0.549], ["H", "2i", 0.365, 0.278, 0.081], ["H", "2i", 0.4109, 0.5984, 0.2284], ["H", "2i", 0.4545, 0.1114, 0.8394], ["O", "2i", 0.0962, 0.2623, 0.5464], ["O", "2i", 0.1678, 0.5584, 0.2391], ["N", "2i", 0.2528, 0.2534, 0.0189], ["N", "2i", 0.284, 0.8886, 0.6084], ["Cl", "2i", 0.297, 0.0294, 0.3405], ["Cl", "2i", 0.3306, 0.6656, 0.7907]]}}, "values": {"formation_energy_eV_per_atom": -0.428, "energy_above_hull_meV_per_atom": 132, "cohesive_energy_eV_per_atom": 3.97, "band_gap_eV": 5.9, "gap_is_direct": false, "least_direct_gap_eV": 5.95, "density_g_per_cm3": 1.43, "volume_Å3_per_atom": 8.55, "magnetic_order": "none", "covalent_groups_of_non_metals_per_formula_unit": {"C6H16N2O": 1, "H2O": 1}, "dimensions_of_bonding": 0, "is_polar": false, "nearest_neighbours_Å": {"H–O": 0.98, "H–N": 1.03, "C–H": 1.09, "C–O": 1.42, "H–Cl": 2.05}, "neighbours": {"C1, C3, C4 and C6": "2 H at 1.09 Å (109 to 111° apart), 1 N at 1.48 to 1.50 Å and 1 C at 1.51 to 1.52 Å (N–C–C 110 to 112°)", "C2 and C5": "2 H at 1.09 to 1.10 Å (109° apart), 1 O at 1.42 Å and 1 C at 1.51 Å (O–C–C 111 to 112°)", "H1, H2, H3, H4, H6, H9, H10, H11, H12, H14, H17 and H18": "1 C at 1.09 to 1.10 Å", "H5 and H7": "1 O at 0.98 Å, facing 1 Cl at 2.07 to 2.13 Å (O–H···Cl 167 to 177°)", "H8": "1 N at 1.04 Å, facing 1 O at 1.71 Å (N–H···O 171°)", "H13 and H16": "1 N at 1.03 to 1.05 Å, facing 1 Cl at 2.05 to 2.23 Å (N–H···Cl 153 to 163°)", "H15": "1 N at 1.03 Å, facing 1 Cl at 2.39 Å (N–H···Cl 140°)", "O1": "2 H at 0.98 Å (107° apart)", "O2": "2 C at 1.42 Å (110° apart)", "N1": "1 H at 1.05 Å and 3 C (1 at 1.49 and 2 at 1.50 Å)", "N2": "3 H (2 at 1.03 and 1 at 1.04 Å) and 1 C at 1.48 Å", "Cl1 and Cl2": "1 H at 2.05 to 2.07 Å"}, "lowest_mixture_of_other_formulas": [{"formula": "NH4Cl", "space_group": "P-43m", "share_of_atoms": 0.4, "formation_energy_eV_per_atom": -0.706, "structure_is_from": "the Materials Project"}, {"formula": "CH4", "space_group": "I-43m", "share_of_atoms": 0.25, "formation_energy_eV_per_atom": -0.258, "structure_is_from": "the Materials Project"}, {"formula": "H2O", "space_group": "R-3", "share_of_atoms": 0.2, "formation_energy_eV_per_atom": -1.067, "structure_is_from": "the Materials Project"}, {"formula": "C", "share_of_atoms": 0.15}], "energy_above_that_mixture_meV_per_atom": 132}, "measured": ["Measured at an unlisted temperature: a = 7.960 Å, b = 9.122 Å, c = 9.289 Å, α = 118.58°, β = 106.51° and γ = 97.12° (Ghorab et al., Zeitschrift für Kristallographie - New Crystal Structures, 2017; COD 8106584). The relaxed volume is 5.1% smaller. In the measured cell, the relaxed fractional coordinates put every atom but H within 0.17 Å of its measured place, and every H within 0.38 Å. A measured place of H is often rough, above all where it was found with X-rays, which hardly see H and put it too near the atom that it is bonded to.", "Measured: volume 9.00 Å³/atom (293 K, diffraction)."], "notes_on_the_results": {"notes": ["DFT reaches this structure both by itself and after a learned potential has taken the relaxation's first steps. No distortion of lower symmetry was looked for, except any that an order of spins or orbitals brings, so the crystal may be unstable against one.", "Its volume ends 5% smaller than in the measured structure from which it began. The calculation leaves out thermal and zero-point expansion.", "The strongest bonds, judged by their lengths, form separate C₆H₁₆ON₂ and H₂O groups and single Cl atoms, and the shortest contact between those is H–O at 1.71 Å. Between atoms other than H it is O–N at 2.74 Å.", "Another structure of this formula, in space group P2_12_12_1, made of separate Cl, C₆H₁₄N₂ and H₂O groups, lies 1 meV per atom below the crystal, which counts as a tie, and has nearly the same volume.", "The relaxed crystal is itself among the listed phases, and the Materials Project or the COD lists a sample in its space group.", "No moments survive from a start with parallel spins.", "The band gap is indirect, from the zone-boundary point k = (0.5, 0, −0.5) to Γ. The least direct gap lies at Γ. Here k is in the reciprocal axes of the conventional cell."]}, "run_times": {"relaxation_and_ground_state": ["The learned potential PET-MAD, first guess at the structure, which DFT may not use (60 atoms): 36 s on 4 vCPUs (AMD EPYC).", "r²SCAN+rVV10 single point, 2 runs (60 atoms, 3×3×3 k-mesh, spin-polarised): 13 to 15 s each on 16 vCPUs (AMD EPYC).", "r²SCAN+rVV10 relaxation, 4 runs (60 atoms): from 15 s (18 k-points, 5 steps) to 31 s (3×3×3 k-mesh, 12 steps) on 16 vCPUs (AMD EPYC), summing to 92 s.", "r²SCAN+rVV10 single point with band energies, 2 runs (60 atoms, 3×3×3 k-mesh): 21 s (bands at 93 k-points) and 21 s (bands at 15 k-points) on 16 vCPUs.", "Together these used 46 vCPU-minutes."]}}